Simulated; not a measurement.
{"formula": "Ba3Au3In8", "space_group": "C2/m", "property": "orbital make-up of the electronic states", "method": {"name": "r²SCAN, with Löwdin's projections of the states", "program": "our DFT code", "known_error": "In our tests on 61 crystals, our DFT code and VASP agreed within 0.05 eV on a centre and 1 point on a share nine times in ten, but another choice of orbitals often changes a share by 10 to 60% of itself, and typically moves a centre by 0.1 eV, or by 0.3 for an early metal's d and 0.7 for a metal's p."}, "notes": ["Our DFT code projects the states on free atoms' orbitals, made orthogonal by Löwdin's method, and our own script averages over energy, so counts and shares are approximate.", "A shell's centre is the mean energy of the middle 80% of its filled states, over all its element's atoms, and its marks are the means around their 10% and 90% points. Its count includes its share of the bonds, so a formally empty shell has one too.", "Energies are from the Fermi level, and states are counted down to −12 eV, or −17 for Ba 5p, In 5s and In 5p. A shell may have gaps between its marks, so its centre is a mean and needn't be a level. Weight in a distant band can pull a mark far out, and the centre too.", "Densities of states are of both spins, and are converged to about 5%, except beside narrow peaks and in dips. Those at the Fermi level are averaged over about 0.1 eV, so beside a steep edge they take in its tail.", "The rest of the states lies in shells that aren't named, such as most elements' outer s, or in no orbital, as between the atoms. Most metals' empty p shells aren't projected on, so their neighbours' counts and shares take in part of that weight.", "The empty d shell of Ba is projected on for the shares, and not for the counts.", "The d shell of Ba is wide enough to take in part of the neighbours' states, so its weight at the Fermi level can be too high.", "These states are calculated without spin–orbit coupling, which would split Au 5d, Ba 5p and In 5p."], "values": {"filled_shells": {"Ba 5p": {"electrons_per_atom": 5.9, "centre_eV": -13.85, "lower_mark_eV": -14.1, "upper_mark_eV": -13.0}, "Au 5d": {"electrons_per_atom": 9.6, "centre_eV": -4.66, "lower_mark_eV": -5.5, "upper_mark_eV": -3.8}, "In 5s": {"electrons_per_atom": 1.3, "centre_eV": -5.34, "lower_mark_eV": -7.9, "upper_mark_eV": -1.7}, "In 5p": {"electrons_per_atom": 2.3, "centre_eV": -2.72, "lower_mark_eV": -7.6, "upper_mark_eV": -0.4}}, "states_at_the_fermi_level_per_eV_per_atom": 0.47, "mean_states_per_eV_per_atom_in_ranges_from_the_fermi_level": {"−1.5 to 0 eV": 0.47, "−0.3 to 0 eV": 0.45, "0 to 0.3 eV": 0.44, "0 to 1.5 eV": 0.42}, "shares_at_the_fermi_level_percent": {"In 5p": 55, "Ba 5d": 24, "In 5s": 9, "Au 5d": 4, "the rest": 8}, "states_at_the_fermi_level_per_eV_per_atom_of_its_element": {"Ba 5d": 0.53, "Au 5d": 0.093, "In 5s": 0.076, "In 5p": 0.45}}, "structure": {"cell": {"a": 17.929, "b": 5.052, "c": 10.12, "beta": 123.86}, "sites": [["Ba", "2a", 0, 0, 0], ["Ba", "4i", 0.2879, 0, 0.2884], ["Au", "2c", 0, 0, 0.5], ["Au", "4i", 0.3491, 0, 0.998], ["In", "4i", 0.1386, 0, 0.4317], ["In", "4i", 0.1499, 0, 0.8672], ["In", "4i", 0.3443, 0, 0.7145], ["In", "4i", 0.4954, 0, 0.3228]], "relaxed_in": "r²SCAN", "starting_structure": "a calculated one from the Alexandria database"}, "ground_state": {"method": "r²SCAN", "program": "our DFT code", "energy_above_hull_meV_per_atom": 90, "magnetic_order": "none"}, "notes_on_the_results": {"notes": ["Within 1.5 eV of the Fermi level the density of states, per eV and atom and averaged over about 0.1 eV, is highest (0.52) at −1.30 eV. Within 1.5 eV of the Fermi level it is lowest (0.36) at +0.55 eV."]}, "run_times": {"this_property": ["Our DFT code, r²SCAN single point with density of states, 2 runs (14 atoms, 8×8×8 k-mesh, 15×15×15 k-mesh for the density of states): 3.4 to 6.8 min each on 16 vCPUs.", "Of these, the runs added for the analysis of the shells (methods run: r²SCAN) used 54 vCPU-minutes.", "Of these, the runs added for the analysis of the Fermi level (methods run: r²SCAN) used 1.8 vCPU-hours.", "A calculation may also rest on runs that weren't added for it."]}}